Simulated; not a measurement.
{"formula": "Na2CuCoF6", "space_group": "P2_1/c", "property": "effective masses", "method": {"name": "r²SCAN+U without spin–orbit coupling or phonons, as the bare bands' conductivity masses, averaged over each edge's carriers at 300 K", "program": "The DFT code and BoltzTraP2 26.3.1"}, "notes": ["A carrier's mass is the harmonic mean over directions.", "The distance to the next band is the least at one k-point, among the states within 0.1 eV of the edge.", "A density-of-states mass is that of one band with both spins which would hold as many carriers.", "The moments are held in their order, which a real crystal may have lost at 300 K. Another order, even of nearly the same energy, can halve or double a heavy mass.", "Values are capped at 50 mₑ. A heavier mass is only rough, and the interpolation's noise can make it far too light.", "These masses can depend strongly on the U, and with the same U two codes differed by a quarter in one of our tests. Real carriers in such a crystal may hop as small polarons, which are left out.", "The remaining notes are on the crystal's structure and ground state.", "r²SCAN+U can choose the wrong magnetic order, or give one to a crystal that really has none."], "caution": "Some of these results are doubtful; see the notes after them.", "values": {"electron_mass_mₑ": 7.4, "electron_masses_by_direction_mₑ": {"at 10° from c": 6.2, "along b": 6.5, "at 10° from the normal to the bc plane": 11}, "electron_density_of_states_mass_mₑ": 5.9, "effective_density_of_conduction_states_at_300_K_per_cm3": 3.6e+20, "conduction_bottom_at": "Γ", "distance_to_the_next_conduction_band_of_its_spin_eV": 0.0, "distance_to_the_conduction_bottom_of_the_other_spin_eV": 2.44, "hole_mass_mₑ": 2.5, "hole_masses_by_direction_mₑ": {"along b": 1.5, "along a": 1.9, "normal to the ab plane": "over 50"}, "hole_density_of_states_mass_mₑ": 2.6, "effective_density_of_valence_states_at_300_K_per_cm3": 1.1e+20, "valence_top_at": "Γ", "distance_to_the_next_valence_band_of_its_spin_eV": 0.0, "distance_to_the_valence_top_of_the_other_spin_eV": 0.68}, "structure": {"cell": {"a": 5.4, "b": 5.691, "c": 9.195, "beta": 124.92}, "sites": [["Na", "4e", 0.2748, 0.0668, 0.7564], ["Cu", "2a", 0, 0, 0], ["Co", "2d", 0.5, 0, 0.5], ["F", "4e", 0.1314, 0.0395, 0.2394], ["F", "4e", 0.2671, 0.6858, 0.0641], ["F", "4e", 0.3499, 0.1952, 0.0469]], "relaxed_in": "r²SCAN+U (U = 2.3 eV on Co)", "starting_structure": "a calculated one from the Alexandria database"}, "ground_state": {"method": "r²SCAN+U", "program": "dft", "energy_above_hull_meV_per_atom": 12, "magnetic_order": "ferrimagnetic"}, "notes_on_the_results": {"notes": ["Holes, whose edge lies at Γ: 1.53 mₑ along b, 1.90 along a and 58 normal to the ab plane, with a harmonic mean of 2.51. Their density-of-states mass, that of one band with both spins which would hold as many carriers as all their valleys do, is 2.65 mₑ. At the edge's own wavevector, the next band of its spin lies 0.05 eV lower. Among the states within 0.1 eV of the edge, that vertical distance falls to zero. The other spin's edge lies about 0.68 eV lower.", "HSE06 puts a band edge in another valley, so the masses may differ from these.", "HSE06 puts the valence top in the other spin, so the holes' masses may differ from these.", "The gap of these bands, 0.72 eV, is well under HSE06's, 3.23, but HSE06 can overstate the gaps of such compounds, so either may be the nearer.", "The remaining notes are on the crystal's structure and ground state.", "The crystal has moments on Cu, which has no U, and in our tests on such compounds the gap in r²SCAN+U was typically a third of HSE06's."], "on_the_method": {"known_error": "We have no test on magnets or on bands as narrow as its electrons', whose masses depend strongly on the functional and the U, and whose real carriers often hop as small polarons."}}, "run_times": {"this_property": ["r²SCAN+U single point with band energies, 5 runs (20 atoms, 168 k-points, spin-polarised): from 12 s (bands at 74 k-points) to 2.0 min (bands at 320 k-points) on 16 vCPUs, summing to 5.6 min.", "BoltzTraP2, band interpolation and Boltzmann transport (20 atoms, 4 bands, 596 irreducible k-points): 10 s on 4 vCPUs (Intel Xeon).", "Together these used 91 vCPU-minutes."]}}